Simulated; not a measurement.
{"formula": "CaAcAgTe3", "space_group": "P2_1/m", "property": "point defect", "of": {"defect": "F on Te's site", "site": ["Te", "2e", 0.5739, 0.25, 0.3353]}, "method": {"name": "HSE06 supercell at one k-point, with the atoms held where r²SCAN+rVV10 left them after a search in PBEsol, and corrected for its size", "program": "VASP 6.6.1, with our DFT code for the band gap and the permittivities, and pydefect 0.10.1 for the correction", "known_error": "Twenty donors' levels were 0.13 eV from measured ones on average, but the eight deeper than 0.1 eV were 0.3 off and the worst 1.2."}, "notes": ["Only the nearest neighbours are listed, so longer bonds may be left out.", "A shallow level's depth isn't the hybrid's own, since the model takes its mass and permittivity from the study in r²SCAN.", "The remaining notes are on the crystal's structure and ground state.", "r²SCAN+rVV10 puts Cu's and Ag's filled d levels too high, so such a compound's gap is typically 0.6 to 1.1 eV too narrow, and can close.", "With spin–orbit coupling a gap in r²SCAN+rVV10 is usually too narrow, so it needn't be nearer the real one than the gap without."], "caution": "Some of these results are doubtful; see the notes after them.", "values": {"host_band_gap_eV": 1.48, "stable_charges": [1, 0], "transition_levels": [{"charges": "+1/0", "above_valence_band_eV": 1.45, "below_conduction_band_eV": 0.03, "kind": "shallow donor"}]}, "structure": {"cell": {"a": 9.079, "b": 4.47, "c": 9.881, "beta": 103.24}, "sites": [["Ag", "2e", 0.0786, 0.25, 0.0779], ["Ca", "2e", 0.6677, 0.25, 0.6609], ["Ac", "2e", 0.1873, 0.25, 0.7414], ["Te", "2e", 0.093, 0.25, 0.3696], ["Te", "2e", 0.5739, 0.25, 0.3353], ["Te", "2e", 0.7505, 0.25, 0.9899]], "relaxed_in": "r²SCAN+rVV10", "starting_structure": "a calculated one from the Alexandria database"}, "ground_state": {"method": "r²SCAN+rVV10", "program": "our DFT code", "energy_above_hull_meV_per_atom": 21, "magnetic_order": "none"}, "notes_on_the_results": {"notes": ["Charges from +1 to −1 were calculated, in a supercell of 48 atoms whose images lie 11.8 Å apart. There, at one mean-value k-point, away from Γ, VASP relaxed twelve defect structures with PBEsol, and then, with r²SCAN+rVV10, the best at each charge that the defect held. A relaxation stops, often at its first step in the second functional, once it is predicted to gain under 4 meV more in the first or 8 meV in the second, and that gain is counted. One that runs out of steps may have up to 50 meV left. The size correction (after Kumagai and Oba) uses a static permittivity of 12.0 to 15.8 by axis. Of three sites it is on the one that is lowest at a charge of +1, by 0.33 and 0.60 eV in PBEsol. Its other charges were started only there, and on another site its levels may differ.", "VASP then ran HSE06 on two of the defect's structures and on the perfect cell, with the atoms held. Those are the states that were stable in r²SCAN or might become so, and the hybrid hasn't tested any other charge. The valence-band top is the perfect cell's highest level, moved by r²SCAN's step from its k-point to the true top, and the gap of 1.5 eV is HSE06's by our DFT code. These values leave out spin–orbit coupling, which narrows the ground state's gap by 0.21 eV.", "As the Fermi level rises through the gap, the defect's charge goes from +1 to 0. (+1/0) is shallow: no deeper state of its electron was found, and a hydrogen-like model with a calculated band mass of 0.4 free-electron masses binds it by roughly 0.028 eV. No negative state was found to be stable in the gap.", "Counting from the valence-band top, the study from r²SCAN+rVV10's energies, in the same gap, has (+1/0) shallow, about 0.028 eV from the conduction-band bottom by a hydrogen-like model.", "At a charge of +1, it has 2 Ac at 2.45 Å, where Te had 3 Ca at 3.14 Å and 2 Ac at 3.32 Å (of which 3 Ca are now 3.54 to 4.24 Å away), and lies 1.1 Å off the site.", "In HSE06 some of the charge is in a band at a charge of 0, so that state is left out.", "At a charge of −1 the extra electrons spread widely from each of the search's usual starting structures that settled in PBEsol, whose conduction band lies too low. So four distorted starting structures were relaxed again at a k-point where that band lies 0.47 eV higher. None gave a settled structure with those electrons localised in the gap. A DX centre isn't ruled out.", "These further numbers aren't settled. A state at a charge of 0 isn't counted, since some of the charge is in a band. If it is counted, then by HSE06's own states, at +1 and 0, (+1/0) lies 0.25 eV inside the conduction band. The energy of so spread an electron depends on the cell. At its one k-point, the perfect crystal's lowest empty level lies 0.44 eV above the conduction-band bottom, and the electron gains up to 0.08 eV by exchange with itself."]}, "run_times": {"this_property": ["Our DFT code, r²SCAN single point, 2 runs (12 atoms): 26 s (30 k-points) and 66 s (100 k-points) on 4 vCPUs (Intel Xeon).", "Our DFT code, r²SCAN single point with band energies (12 atoms, 30 k-points, bands at 68 k-points): 12 s on 16 vCPUs (AMD EPYC).", "Our DFT code, r²SCAN single point with band energies, 3 runs (12 atoms): from 30 s (30 k-points, bands at 20 k-points) to 34 s (48 k-points, bands at 4 k-points) on 4 vCPUs (Intel Xeon), summing to 98 s.", "Our DFT code, HSE06 single point with band energies (12 atoms, 30 k-points, bands at 3 k-points): 2.8 min on 32 vCPUs (Intel Xeon).", "Our DFT code, r²SCAN DFPT Γ-point phonons, permittivity and Born charges with their ground state (12 atoms, 72 k-points, 192-point k-mesh for the field's response in a reduced basis): 14 min on 16 vCPUs (AMD EPYC).", "pydefect, finite-size charge corrections, 12 runs: 2 to 4 s each on 4 vCPUs (Intel Xeon), summing to 33 s.", "Its runs, timed or not, include those on the perfect crystal, and the semilocal search for the defect's structures."]}}